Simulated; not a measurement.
{"series": "dissociative adsorption, as the site changes (reaction: SiH₂Cl₂(g) → SiHCl₂* + H*; crystal: Si; face: (001)-2×1 with rebonded SB steps; cover of the other sites: none)", "what_changes": "the site", "about": "These values are gathered from the members' own records, and the series may have further members that aren't given here. A pair of members is compared in the methods that have both. The methods disagree on it if two put it in opposite orders, each by more than any stated margin, and it's otherwise too close to tell if one is within that margin. Signs are counted likewise. A percentage is null where the mean size is within the margin. Agreement between methods doesn't show that they're right.", "quantities": [{"quantity": "the barrier from the lowest earlier minimum on the surface to the saddle, in eV", "methods_and_checks": ["Plane-wave PAW DFT on slabs in the DFT code, with no zero-point terms. A learned potential proposed the structures, r²SCAN+rVV10 converged them, and any other method is a single point on those. This sort of step missed our check against measurements. Against 3 measured activation energies of hydrides' and HCl's sticking on Si(001) and Ge(001), with zero-point terms added and the lowest of our mechanisms for each, r²SCAN+rVV10 was off by 0.33 eV on average (98% of their mean size), and too low in each. On the same structures the error was 0.26 eV (77%) in HSE06-D3(BJ), 0.21 eV (62%) in rev-vdW-DF2, 0.19 eV (57%) in RPBE. An apparent activation energy of sticking is only a rough measure of the saddle's energy from the gas. RPBE has no dispersion term, so can put a state that dispersion binds, as it does a large adsorbed molecule, far too high. The methods' agreement is therefore also counted without it."], "members": [{"member": "at the two atoms of the upper terrace's last dimer (bare Si and bare Si)", "note": "Its own record lists a doubt.", "r²SCAN+rVV10": 0.36, "HSE06-D3(BJ)": 0.39, "rev-vdW-DF2": 0.41, "RPBE": 0.11}, {"member": "at two neighbouring rebonded atoms at a step's foot (bare Si and bare Si)", "note": "Its own record lists a doubt.", "r²SCAN+rVV10": 0.21, "HSE06-D3(BJ)": 0.21, "rev-vdW-DF2": 0.24, "RPBE": 0.08}], "agreement": {"margin": 0.03, "all methods but RPBE": {"on_each_member's_sign": {"agree": 2, "disagree": 0}, "on_each_pair's_order": {"agree": 1, "disagree": 0}}, "all methods": {"on_each_member's_sign": {"agree": 2, "disagree": 0}, "on_each_pair's_order": {"agree": 0, "disagree": 0, "too_close_to_tell": 1}}, "HSE06-D3(BJ) against r²SCAN+rVV10": {"on_each_member's_sign": {"agree": 2, "disagree": 0}, "on_each_pair's_order": {"agree": 1, "disagree": 0}, "mean_difference": 0.015, "mean_absolute_difference_as_percent_of_the_mean_size": 5.3, "mean_absolute_difference_in_changes_between_members_as_percent_of_their_mean_size": 20.0}, "rev-vdW-DF2 against r²SCAN+rVV10": {"on_each_member's_sign": {"agree": 2, "disagree": 0}, "on_each_pair's_order": {"agree": 1, "disagree": 0}, "mean_difference": 0.04, "mean_absolute_difference_as_percent_of_the_mean_size": 14.0, "mean_absolute_difference_in_changes_between_members_as_percent_of_their_mean_size": 13.3}, "RPBE against r²SCAN+rVV10": {"on_each_member's_sign": {"agree": 2, "disagree": 0}, "on_each_pair's_order": {"agree": 0, "disagree": 0, "too_close_to_tell": 1}, "mean_difference": -0.19, "mean_absolute_difference_as_percent_of_the_mean_size": 66.7, "mean_absolute_difference_in_changes_between_members_as_percent_of_their_mean_size": 80.0}}}, {"quantity": "the largest rise on the whole way from the reactants to the products, any desorption included, in eV", "methods_and_checks": ["Plane-wave PAW DFT on slabs in the DFT code, with no zero-point terms. A learned potential proposed the structures, r²SCAN+rVV10 converged them, and any other method is a single point on those. This sort of step missed our check against measurements. Against 3 measured activation energies of hydrides' and HCl's sticking on Si(001) and Ge(001), with zero-point terms added and the lowest of our mechanisms for each, r²SCAN+rVV10 was off by 0.33 eV on average (98% of their mean size), and too low in each. On the same structures the error was 0.26 eV (77%) in HSE06-D3(BJ), 0.21 eV (62%) in rev-vdW-DF2, 0.19 eV (57%) in RPBE. An apparent activation energy of sticking is only a rough measure of the saddle's energy from the gas. RPBE has no dispersion term, so can put a state that dispersion binds, as it does a large adsorbed molecule, far too high. The methods' agreement is therefore also counted without it."], "members": [{"member": "at the two atoms of the upper terrace's last dimer (bare Si and bare Si)", "note": "Its own record lists a doubt.", "r²SCAN+rVV10": 0.36, "HSE06-D3(BJ)": 0.39, "rev-vdW-DF2": 0.41, "RPBE": 0.35}, {"member": "at two neighbouring rebonded atoms at a step's foot (bare Si and bare Si)", "note": "Its own record lists a doubt.", "r²SCAN+rVV10": 0.21, "HSE06-D3(BJ)": 0.21, "rev-vdW-DF2": 0.24, "RPBE": 0.24}], "agreement": {"margin": 0.03, "all methods but RPBE": {"on_each_member's_sign": {"agree": 2, "disagree": 0}, "on_each_pair's_order": {"agree": 1, "disagree": 0}}, "all methods": {"on_each_member's_sign": {"agree": 2, "disagree": 0}, "on_each_pair's_order": {"agree": 1, "disagree": 0}}, "HSE06-D3(BJ) against r²SCAN+rVV10": {"on_each_member's_sign": {"agree": 2, "disagree": 0}, "on_each_pair's_order": {"agree": 1, "disagree": 0}, "mean_difference": 0.015, "mean_absolute_difference_as_percent_of_the_mean_size": 5.3, "mean_absolute_difference_in_changes_between_members_as_percent_of_their_mean_size": 20.0}, "rev-vdW-DF2 against r²SCAN+rVV10": {"on_each_member's_sign": {"agree": 2, "disagree": 0}, "on_each_pair's_order": {"agree": 1, "disagree": 0}, "mean_difference": 0.04, "mean_absolute_difference_as_percent_of_the_mean_size": 14.0, "mean_absolute_difference_in_changes_between_members_as_percent_of_their_mean_size": 13.3}, "RPBE against r²SCAN+rVV10": {"on_each_member's_sign": {"agree": 2, "disagree": 0}, "on_each_pair's_order": {"agree": 1, "disagree": 0}, "mean_difference": 0.01, "mean_absolute_difference_as_percent_of_the_mean_size": 7.0, "mean_absolute_difference_in_changes_between_members_as_percent_of_their_mean_size": 26.7}}}, {"quantity": "the saddle's energy from the gas, in eV", "methods_and_checks": ["Plane-wave PAW DFT on slabs in the DFT code, with no zero-point terms. A learned potential proposed the structures, r²SCAN+rVV10 converged them, and any other method is a single point on those. This sort of step missed our check against measurements. Against 3 measured activation energies of hydrides' and HCl's sticking on Si(001) and Ge(001), with zero-point terms added and the lowest of our mechanisms for each, r²SCAN+rVV10 was off by 0.33 eV on average (98% of their mean size), and too low in each. On the same structures the error was 0.26 eV (77%) in HSE06-D3(BJ), 0.21 eV (62%) in rev-vdW-DF2, 0.19 eV (57%) in RPBE. An apparent activation energy of sticking is only a rough measure of the saddle's energy from the gas. RPBE has no dispersion term, so can put a state that dispersion binds, as it does a large adsorbed molecule, far too high. The methods' agreement is therefore also counted without it."], "members": [{"member": "at the two atoms of the upper terrace's last dimer (bare Si and bare Si)", "note": "Its own record lists a doubt.", "r²SCAN+rVV10": -0.14, "HSE06-D3(BJ)": -0.32, "rev-vdW-DF2": -0.09, "RPBE": 0.35}, {"member": "at two neighbouring rebonded atoms at a step's foot (bare Si and bare Si)", "note": "Its own record lists a doubt.", "r²SCAN+rVV10": -0.41, "HSE06-D3(BJ)": -0.63, "rev-vdW-DF2": -0.39, "RPBE": 0.24}], "agreement": {"margin": 0.03, "all methods but RPBE": {"on_each_member's_sign": {"agree": 2, "disagree": 0}, "on_each_pair's_order": {"agree": 1, "disagree": 0}}, "all methods": {"on_each_member's_sign": {"agree": 0, "disagree": 2}, "on_each_pair's_order": {"agree": 1, "disagree": 0}}, "HSE06-D3(BJ) against r²SCAN+rVV10": {"on_each_member's_sign": {"agree": 2, "disagree": 0}, "on_each_pair's_order": {"agree": 1, "disagree": 0}, "mean_difference": -0.2, "mean_absolute_difference_as_percent_of_the_mean_size": 72.7, "mean_absolute_difference_in_changes_between_members_as_percent_of_their_mean_size": 14.8}, "rev-vdW-DF2 against r²SCAN+rVV10": {"on_each_member's_sign": {"agree": 2, "disagree": 0}, "on_each_pair's_order": {"agree": 1, "disagree": 0}, "mean_difference": 0.035, "mean_absolute_difference_as_percent_of_the_mean_size": 12.7, "mean_absolute_difference_in_changes_between_members_as_percent_of_their_mean_size": 11.1}, "RPBE against r²SCAN+rVV10": {"on_each_member's_sign": {"agree": 0, "disagree": 2}, "on_each_pair's_order": {"agree": 1, "disagree": 0}, "mean_difference": 0.57, "mean_absolute_difference_as_percent_of_the_mean_size": 207.3, "mean_absolute_difference_in_changes_between_members_as_percent_of_their_mean_size": 59.3}}}, {"quantity": "the adsorption energy, in eV", "methods_and_checks": ["Plane-wave PAW DFT on slabs in the DFT code, with no zero-point terms. A learned potential proposed the structures, r²SCAN+rVV10 converged them, and any other method is a single point on those. This sort of step missed our check against measurements. Against 3 measured activation energies of hydrides' and HCl's sticking on Si(001) and Ge(001), with zero-point terms added and the lowest of our mechanisms for each, r²SCAN+rVV10 was off by 0.33 eV on average (98% of their mean size), and too low in each. On the same structures the error was 0.26 eV (77%) in HSE06-D3(BJ), 0.21 eV (62%) in rev-vdW-DF2, 0.19 eV (57%) in RPBE. An apparent activation energy of sticking is only a rough measure of the saddle's energy from the gas. RPBE has no dispersion term, so can put a state that dispersion binds, as it does a large adsorbed molecule, far too high. The methods' agreement is therefore also counted without it."], "members": [{"member": "at the two atoms of the upper terrace's last dimer (bare Si and bare Si)", "note": "Its own record lists a doubt.", "r²SCAN+rVV10": -0.5, "HSE06-D3(BJ)": -0.71, "rev-vdW-DF2": -0.49, "RPBE": 0.24}, {"member": "at two neighbouring rebonded atoms at a step's foot (bare Si and bare Si)", "note": "Its own record lists a doubt.", "r²SCAN+rVV10": -0.62, "HSE06-D3(BJ)": -0.84, "rev-vdW-DF2": -0.63, "RPBE": 0.16}], "agreement": {"margin": 0.03, "all methods but RPBE": {"on_each_member's_sign": {"agree": 2, "disagree": 0}, "on_each_pair's_order": {"agree": 1, "disagree": 0}}, "all methods": {"on_each_member's_sign": {"agree": 0, "disagree": 2}, "on_each_pair's_order": {"agree": 1, "disagree": 0}}, "HSE06-D3(BJ) against r²SCAN+rVV10": {"on_each_member's_sign": {"agree": 2, "disagree": 0}, "on_each_pair's_order": {"agree": 1, "disagree": 0}, "mean_difference": -0.215, "mean_absolute_difference_as_percent_of_the_mean_size": 38.4, "mean_absolute_difference_in_changes_between_members_as_percent_of_their_mean_size": 8.3}, "rev-vdW-DF2 against r²SCAN+rVV10": {"on_each_member's_sign": {"agree": 2, "disagree": 0}, "on_each_pair's_order": {"agree": 1, "disagree": 0}, "mean_difference": 0.0, "mean_absolute_difference_as_percent_of_the_mean_size": 1.8, "mean_absolute_difference_in_changes_between_members_as_percent_of_their_mean_size": 16.7}, "RPBE against r²SCAN+rVV10": {"on_each_member's_sign": {"agree": 0, "disagree": 2}, "on_each_pair's_order": {"agree": 1, "disagree": 0}, "mean_difference": 0.76, "mean_absolute_difference_as_percent_of_the_mean_size": 135.7, "mean_absolute_difference_in_changes_between_members_as_percent_of_their_mean_size": 33.3}}}, {"quantity": "the reaction energy, in eV", "methods_and_checks": ["Plane-wave PAW DFT on slabs in the DFT code, with no zero-point terms. A learned potential proposed the structures, r²SCAN+rVV10 converged them, and any other method is a single point on those. This sort of step missed our check against measurements. Against 3 measured activation energies of hydrides' and HCl's sticking on Si(001) and Ge(001), with zero-point terms added and the lowest of our mechanisms for each, r²SCAN+rVV10 was off by 0.33 eV on average (98% of their mean size), and too low in each. On the same structures the error was 0.26 eV (77%) in HSE06-D3(BJ), 0.21 eV (62%) in rev-vdW-DF2, 0.19 eV (57%) in RPBE. An apparent activation energy of sticking is only a rough measure of the saddle's energy from the gas. RPBE has no dispersion term, so can put a state that dispersion binds, as it does a large adsorbed molecule, far too high. The methods' agreement is therefore also counted without it."], "members": [{"member": "at the two atoms of the upper terrace's last dimer (bare Si and bare Si)", "note": "Its own record lists a doubt.", "r²SCAN+rVV10": -2.22, "HSE06-D3(BJ)": -2.37, "rev-vdW-DF2": -2.03, "RPBE": -1.6}, {"member": "at two neighbouring rebonded atoms at a step's foot (bare Si and bare Si)", "note": "Its own record lists a doubt.", "r²SCAN+rVV10": -2.69, "HSE06-D3(BJ)": -2.88, "rev-vdW-DF2": -2.46, "RPBE": -1.79}], "agreement": {"margin": 0.03, "all methods but RPBE": {"on_each_member's_sign": {"agree": 2, "disagree": 0}, "on_each_pair's_order": {"agree": 1, "disagree": 0}}, "all methods": {"on_each_member's_sign": {"agree": 2, "disagree": 0}, "on_each_pair's_order": {"agree": 1, "disagree": 0}}, "HSE06-D3(BJ) against r²SCAN+rVV10": {"on_each_member's_sign": {"agree": 2, "disagree": 0}, "on_each_pair's_order": {"agree": 1, "disagree": 0}, "mean_difference": -0.17, "mean_absolute_difference_as_percent_of_the_mean_size": 6.9, "mean_absolute_difference_in_changes_between_members_as_percent_of_their_mean_size": 8.5}, "rev-vdW-DF2 against r²SCAN+rVV10": {"on_each_member's_sign": {"agree": 2, "disagree": 0}, "on_each_pair's_order": {"agree": 1, "disagree": 0}, "mean_difference": 0.21, "mean_absolute_difference_as_percent_of_the_mean_size": 8.6, "mean_absolute_difference_in_changes_between_members_as_percent_of_their_mean_size": 8.5}, "RPBE against r²SCAN+rVV10": {"on_each_member's_sign": {"agree": 2, "disagree": 0}, "on_each_pair's_order": {"agree": 1, "disagree": 0}, "mean_difference": 0.76, "mean_absolute_difference_as_percent_of_the_mean_size": 31.0, "mean_absolute_difference_in_changes_between_members_as_percent_of_their_mean_size": 59.6}}}]}